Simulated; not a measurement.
{"formula": "MgHgO2", "space_group": "R-3m", "property": "self-trapping of a carrier as a small polaron", "of": {"carrier": "hole"}, "method": {"name": "r²SCAN supercell at one k-point, searched from several distortions in PBEsol, with the carrier's self-interaction avoided by taking its energy from an orbital of the distorted, neutral cell and its forces from a run with a twentieth of it, and corrected for the cell's size", "program": "VASP 6.6.1, with our DFT code for the permittivities, and pydefect 0.10.1 for the correction", "known_error": "In 34 cases in oxides and halides, of which only three were free holes, it agreed with measurement on whether a carrier traps itself."}, "notes": ["A starting distortion around a single atom was calculated for O, and for no other element.", "The values leave out spin–orbit coupling.", "The remaining notes are on the crystal's structure and ground state.", "The gap in r²SCAN is typically 20 to 30% too narrow, by our tests.", "With spin–orbit coupling a gap in r²SCAN is usually too narrow, so it needn't be nearer the real one than the gap without."], "caution": "Some of these results are doubtful; see the notes after them.", "structure": {"cell": {"a": 3.199, "c": 18.042}, "sites": [["Mg", "3a", 0, 0, 0], ["Hg", "3b", 0, 0, 0.5], ["O", "6c", 0, 0, 0.3905]], "relaxed_in": "r²SCAN", "starting_structure": "a calculated one, made by putting other elements into a structure from the Materials Project or the Crystallography Open Database and relaxing it with the learned potential PET-OMat"}, "values": {"trapping_energy_eV": 0.0}, "ground_state": {"method": "r²SCAN", "program": "our DFT code", "energy_above_hull_meV_per_atom": 0, "magnetic_order": "none"}, "notes_on_the_results": {"notes": ["The supercell has 64 atoms, and its images lie 9.5 Å apart. In that cell, at one mean-value k-point, away from Γ, VASP relaxed two starting distortions with PBEsol, and then with r²SCAN the two lowest that stayed localised. In r²SCAN, at that k-point, the undistorted cell's highest filled orbital is 90% on O and 8% on Hg, counting only what lies within spheres about the atoms.", "No self-trapped hole was found. Held on a single O (one with 1 Hg and 3 Mg neighbours), it costs 0.03 eV more than a free hole at the valence-band top, and is on the verge of spreading out. So the trapping energy is given as 0, though that cost is within this method's error. A large polaron, wider than the cell, isn't ruled out."]}, "run_times": {"this_property": ["Our DFT code, r²SCAN single point (4 atoms, 196 k-points): 3 s on 4 vCPUs (AMD EPYC 9R45).", "Our DFT code, r²SCAN DFPT Γ-point phonons, permittivity and Born charges with their ground state (4 atoms, 338 k-points, further k-points of its own for the field's response): 25 s on 4 vCPUs (Intel Xeon 6975P-C).", "pydefect, finite-size charge corrections, 4 runs: 4 to 6 s each on 4 vCPUs (AMD EPYC), summing to 19 s."]}}